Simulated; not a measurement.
{"subject": "Diffusion of C in place of Si, with one Si vacancy, along the coincidence interface of Si-terminated CoSi2(111) with β-Si3N4(0001)", "series": ["Vacancies, alone or with a guest, diffusing along the coincidence interface of Si-terminated CoSi2(111) with β-Si3N4(0001), in which the moving element changes", "Diffusion of C in place of Si, with one Si vacancy, along interfaces of CoSi2 (fluorite), in which the liner or cap changes"], "method": "Plane-wave PAW r²SCAN, at a cutoff of 510 eV, with no spin–orbit coupling, zero-point energy, tunnelling or entropy. The periodic cell has 116 sites and one defect, 7.5 Å from its images. Its size is fixed, as are the atoms at its second interface, 15.3 Å away through the CoSi2 and 12.0 Å on the other side. The perfect crystal's cell has 96 sites, and meshes that are about as dense. A learned potential proposed the defect's forms and the hops between them, some of several atoms at once, from 4.5 Å into the CoSi2, where heights are negative, to 1.0 Å beyond the interface. Any Si site of the Si3N4 in that zone counted as the wire's do. The guest wasn't tried on the other sites of the Si3N4 or inside that, where it may lie lower. An optimiser of ours then relaxed on r²SCAN's forces the forms that might be lowest, and the forms and saddles of the lowest routes, aiming at 0.03 eV/Å, on 6 k-points and with a Gaussian smearing of 0.25 eV. Those runs had no spin. It passed by those of the host's hops that the potential, corrected by the case's DFT results, put about 0.3 eV or more under their route's top. For some lesser hop it found only a path that stays under the route's top, and no saddle. Hops in which atoms pass from site to site in a ring round the cell, or that take an antisite about half its width from the rest of the defect, were left out. Each relaxed hop was traced from end to end, in steps that move no atom by more than about 1 Å, so a short one may have no points but its ends and its top. No frequencies were calculated. Each energy is a single point on 42 k-points, with a search for lower electronic states, extrapolated from a smearing of 0.15 eV. There the program solves a few k-points and interpolates to the rest, and the search's trials take a coarser mesh. The other methods are such single points on r²SCAN's deciding structures, on 42 k-points, scaled to their own volume of CoSi2: PBEsol (480 eV, lengths × 0.9993) and RPBE (480 eV, lengths × 1.0144). Lengths, charges and moments are r²SCAN's. A route is a chain of hops that carries C on without end, at least partly along the named direction, and its migration barrier is its highest point over that defect's lowest form. A guest and its vacancy or extra atom travel together, within about half the cell's width, so routes on which they part are left out. Of the host's atoms only Si was sent from site to site, so forms and routes with antisites weren't sought, though any that turned up count. They could raise or lower the barrier. Each migration barrier counts from the lowest state in its own cell, so where the interface binds the mover it can have a higher one than the crystal and still carry more.", "known_errors": "In random cases without a gap, a second search, twice as hard and on another potential, changed the easiest direction's value by 0.03 eV on average (2% of the mean value), and by over 0.1 eV in 4 of 32, and the other direction's by 0.02 eV on average (1% of the mean value), and by over 0.1 eV in 3 of 32. In tests, mostly of metals' grain boundaries, a new search in a cell of about twice the area changed the easiest direction's value by 0.15 eV on average (8% of the mean value), and by over 0.1 eV in 7 of 12, and the other direction's by 0.13 eV on average (6% of the mean value), and by over 0.1 eV in 3 of 11. One ordered boundary or interface at 0 K isn't a real one, which is more disordered and has many routes. ", "lab_check": "This sort missed its lab check, of activation energies along wires' interfaces. Differences between liners or caps were off by 0.39 eV, or 128% of their measured size. Real liners and caps are often amorphous, and ours are crystals.", "clean_interface": {"method": "r²SCAN", "surface_cells_of_wire_and_partner": [4, 1], "angle_between_their_shortest_lattice_vectors_deg": 0.0, "wire_strain_percent": 0, "partner_principal_strains_percent": [-1.2, -1.2], "wire_thickness_A": 15.3, "partner_thickness_A": 11.9, "wire_atoms_in_a_full_layer": 12, "wire_atoms_added_at_the_interface": 0, "wires_outer_layers": [{"atoms": 12, "spacing_from_the_partners_first_layer_A": 2.38}], "pairs_across_the_interface": {"Co-N": {"shortest_A": 2.93}, "Co-Si": {"shortest_A": 2.3, "within_2.84_A": {"pairs_per_nm2": 6.1, "mean_A": 2.3}}, "Si-N": {"shortest_A": 1.77, "within_2.18_A": {"pairs_per_nm2": 8.2, "mean_A": 1.8}}, "Si-Si": {"shortest_A": 2.6, "within_2.66_A": {"pairs_per_nm2": 6.1, "mean_A": 2.6}}}, "a_layer_of_the_wire": "It has 3 planes, over which its values are means. The outermost plane is 1.64 Å from the partner's first layer.", "work_of_parting_one_layer_within_the_wire_J_m2": 3.13, "found_by": "learned potentials' searches over translations and the number of the wire's formula units, with the lowest forms relaxed in r²SCAN. The orientation and termination were chosen, and the interface was kept sharp."}, "doubts": ["Some of these results are doubtful; see the notes after them."], "in_the_perfect_crystal": [{"defect": "C in place of Si, with one Si vacancy", "searched": {"PET-MAD": {"starts": 109, "forms": 30, "paths": 305}, "r²SCAN": {"forms": 5, "paths": 3, "further_tops_looked_at": 7}}, "forms": [{"form": "A", "C": {"neighbours_A": {"Co": [1.89, 1.9, 1.92, 1.92], "Si": [2.28, 2.28]}, "next_atom_beyond_those_A": 3.06, "Voronoi_volume_A3": 9.6, "from_the_nearest_Si_site_A": 0.61, "Bader_charge_e": -1.03}, "emptiest_Si_site_before_it_was_emptied": {"neighbours_A": {"Co": [2.3, 2.3, 2.3, 2.3], "Si": [2.66, 2.66, 2.66, 2.66, 2.66, 2.66]}, "next_atom_beyond_those_A": 3.76, "Voronoi_volume_A3": 13.5}, "nearest_atom_to_that_site_now_A": 2.01, "C_to_that_A": 2.49, "host_atoms_well_off_their_sites": 1, "over_the_lowest_form_eV": {"r²SCAN": 0.0}}, {"form": "B", "C": {"neighbours_A": {"Co": [1.85, 1.93, 1.93, 1.94], "Si": [2.28, 2.31]}, "next_atom_beyond_those_A": 3.0, "Voronoi_volume_A3": 9.8, "from_the_nearest_Si_site_A": 0.51, "Bader_charge_e": -1.01}, "emptiest_Si_site_before_it_was_emptied": {"neighbours_A": {"Co": [2.3, 2.3, 2.3, 2.3], "Si": [2.66, 2.66, 2.66, 2.66, 2.66, 2.66]}, "next_atom_beyond_those_A": 3.76, "Voronoi_volume_A3": 13.5}, "nearest_atom_to_that_site_now_A": 2.07, "C_to_that_A": 2.59, "over_the_lowest_form_eV": {"r²SCAN": 0.14}}, {"form": "C", "C": {"neighbours_A": {"Co": [1.84, 1.89, 1.95, 1.95]}, "next_atom_beyond_those_A": 2.29, "Voronoi_volume_A3": 9.4, "from_the_nearest_Si_site_A": 0.62, "Bader_charge_e": -0.97}, "emptiest_Si_site_before_it_was_emptied": {"neighbours_A": {"Co": [2.3, 2.3, 2.3, 2.3], "Si": [2.66, 2.66, 2.66, 2.66, 2.66, 2.66]}, "next_atom_beyond_those_A": 3.76, "Voronoi_volume_A3": 13.5}, "nearest_atom_to_that_site_now_A": 2.17, "C_to_that_A": 4.35, "host_atoms_well_off_their_sites": 1, "over_the_lowest_form_eV": {"r²SCAN": 0.5}}, {"form": "D", "C": {"neighbours_A": {"Co": [1.71, 1.71]}, "next_atom_beyond_those_A": 2.99, "Voronoi_volume_A3": 14.6, "from_the_nearest_Si_site_A": 1.3, "Bader_charge_e": -0.49}, "emptiest_Si_site_before_it_was_emptied": {"neighbours_A": {"Co": [2.3, 2.3, 2.3, 2.3], "Si": [2.66, 2.66, 2.66, 2.66, 2.66, 2.66]}, "next_atom_beyond_those_A": 3.76, "Voronoi_volume_A3": 13.5}, "nearest_atom_to_that_site_now_A": 1.36, "C_to_that_A": 1.36, "over_the_lowest_form_eV": {"r²SCAN": 1.38}}], "main_hops": [{"hop": 1, "between_forms": ["B", "D"], "atoms_that_move_A": [["C", 1.28]], "C_at_the_top": {"neighbours_A": {"Co": [1.71, 1.71]}, "next_atom_beyond_those_A": 2.99, "Voronoi_volume_A3": 14.6, "Bader_charge_e": -0.49}, "top": "Its higher end, as no barrier was found between the two.", "top_over_its_two_ends_eV": {"r²SCAN": [1.24, 0.0]}, "top_over_the_lowest_form_eV": {"r²SCAN": 1.38}}, {"hop": 2, "between_forms": ["one that isn't listed", "C"], "atoms_that_move_A": [["Si", 2.64]], "Si_at_the_top": {"neighbours_A": {"Co": [2.23, 2.34]}, "next_atom_beyond_those_A": 2.61, "Voronoi_volume_A3": 16.0, "Bader_charge_e": 0.21}, "top_over_the_lowest_form_eV": {"r²SCAN": 1.49}}, {"hop": 3, "between_forms": ["C", "B"], "atoms_that_move_A": [["Si", 2.54]], "Si_at_the_top": {"neighbours_A": {"Co": [2.17, 2.17]}, "next_atom_beyond_those_A": 2.53, "Voronoi_volume_A3": 15.8, "Bader_charge_e": 0.55}, "top_over_its_two_ends_eV": {"r²SCAN": [1.03, 1.39]}, "top_over_the_lowest_form_eV": {"r²SCAN": 1.53}}], "lowest_route_in_any_direction": {"hops_in_a_repeat": 18, "repeat_A": 5.32, "highest_hop": 3, "migration_barrier_eV": {"r²SCAN": 1.53, "PBEsol": 1.37, "RPBE": 1.31}}}], "at_the_interface": [{"defect": "C in place of Si, with one Si vacancy", "searched": {"PET-MAD": {"starts": 450, "forms": 325, "paths": 761}, "r²SCAN": {"forms": 51, "paths": 42, "further_tops_looked_at": 39}}, "forms": [{"form": "A", "C": {"height_A": -0.88, "neighbours_A": {"Si": [1.82, 1.88, 1.92], "Co": [2.11, 2.26]}, "next_atom_beyond_those_A": 2.89, "Voronoi_volume_A3": 10.5, "from_the_nearest_Si_site_A": 1.58, "Bader_charge_e": -2.36, "moment_muB": -0.02}, "emptiest_Si_site_before_it_was_emptied": {"height_A": -3.83, "neighbours_A": {"Co": [2.29, 2.31, 2.31, 2.35], "Si": [2.55, 2.61, 2.67, 2.68, 2.72, 2.73]}, "next_atom_beyond_those_A": 3.51, "Voronoi_volume_A3": 13.5}, "nearest_atom_to_that_site_now_A": 1.42, "C_to_that_A": 3.12, "host_atoms_well_off_their_sites": 1, "over_the_lowest_form_eV": {"r²SCAN": 0.0}}, {"form": "B", "C": {"height_A": -2.16, "neighbours_A": {"Co": [1.95, 1.96, 2.02, 2.02], "Si": [2.06, 2.18]}, "next_atom_beyond_those_A": 3.13, "Voronoi_volume_A3": 10.2, "from_the_nearest_Si_site_A": 0.52, "Bader_charge_e": -1.36, "moment_muB": -0.0}, "emptiest_Si_site_before_it_was_emptied": {"height_A": -1.09, "neighbours_A": {"N": [1.86], "Co": [2.24, 2.24, 2.24], "Si": [2.51, 2.51, 2.51, 2.6, 2.6, 2.6]}, "next_atom_beyond_those_A": 3.46, "Voronoi_volume_A3": 11.5}, "nearest_atom_to_that_site_now_A": 1.85, "C_to_that_A": 2.35, "over_the_lowest_form_eV": {"r²SCAN": 0.04}}, {"form": "C", "C": {"height_A": -0.79, "neighbours_A": {"Si": [1.84, 1.85, 1.91, 1.99]}, "next_atom_beyond_those_A": 2.56, "Voronoi_volume_A3": 11.4, "from_the_nearest_Si_site_A": 1.64, "Bader_charge_e": -2.76, "moment_muB": -0.0}, "emptiest_Si_site_before_it_was_emptied": {"height_A": -2.25, "neighbours_A": {"Co": [2.3, 2.3, 2.3, 2.35], "Si": [2.65, 2.65, 2.65, 2.67, 2.67, 2.67]}, "next_atom_beyond_those_A": 3.59, "Voronoi_volume_A3": 13.6}, "nearest_atom_to_that_site_now_A": 1.98, "C_to_that_A": 2.75, "host_atoms_well_off_their_sites": 1, "over_the_lowest_form_eV": {"r²SCAN": 0.43}}, {"form": "D", "C": {"height_A": -1.39, "neighbours_A": {"Co": [1.88, 2.21], "Si": [1.9, 1.91, 1.97]}, "next_atom_beyond_those_A": 2.75, "Voronoi_volume_A3": 10.7, "from_the_nearest_Si_site_A": 1.54, "Bader_charge_e": -2.19, "moment_muB": 0.05}, "emptiest_Si_site_before_it_was_emptied": {"height_A": -2.25, "neighbours_A": {"Co": [2.3, 2.3, 2.3, 2.35], "Si": [2.65, 2.65, 2.65, 2.67, 2.67, 2.67]}, "next_atom_beyond_those_A": 3.59, "Voronoi_volume_A3": 13.6}, "nearest_atom_to_that_site_now_A": 2.08, "C_to_that_A": 3.68, "host_atoms_well_off_their_sites": 1, "over_the_lowest_form_eV": {"r²SCAN": 0.84}}, {"form": "E", "C": {"height_A": -1.37, "neighbours_A": {"Co": [1.92, 2.18], "Si": [1.92, 1.93, 1.94]}, "next_atom_beyond_those_A": 2.76, "Voronoi_volume_A3": 11.0, "from_the_nearest_Si_site_A": 1.58, "Bader_charge_e": -2.19}, "emptiest_Si_site_before_it_was_emptied": {"height_A": -3.83, "neighbours_A": {"Co": [2.29, 2.31, 2.31, 2.35], "Si": [2.55, 2.61, 2.67, 2.68, 2.72, 2.73]}, "next_atom_beyond_those_A": 3.51, "Voronoi_volume_A3": 13.5}, "nearest_atom_to_that_site_now_A": 2.03, "C_to_that_A": 4.36, "host_atoms_well_off_their_sites": 2, "over_the_lowest_form_eV": {"r²SCAN": 1.13}}, {"form": "F", "C": {"height_A": -1.44, "neighbours_A": {"Co": [1.93, 2.05, 2.16], "Si": [1.94, 1.94]}, "next_atom_beyond_those_A": 2.98, "Voronoi_volume_A3": 11.1, "from_the_nearest_Si_site_A": 0.95, "Bader_charge_e": -1.75}, "emptiest_Si_site_before_it_was_emptied": {"height_A": -1.09, "neighbours_A": {"N": [1.86], "Co": [2.24, 2.24, 2.24], "Si": [2.51, 2.51, 2.51, 2.6, 2.6, 2.6]}, "next_atom_beyond_those_A": 3.46, "Voronoi_volume_A3": 11.5}, "nearest_atom_to_that_site_now_A": 1.77, "C_to_that_A": 3.87, "host_atoms_well_off_their_sites": 1, "over_the_lowest_form_eV": {"r²SCAN": 1.21}}], "main_hops": [{"hop": 1, "between_forms": ["C", "F"], "atoms_that_move_A": [["C", 1.94]], "C_at_the_top": {"height_A": -1.17, "neighbours_A": {"Si": [1.87, 1.9], "Co": [1.97, 2.17]}, "next_atom_beyond_those_A": 2.45, "Voronoi_volume_A3": 12.2, "Bader_charge_e": -1.91, "moment_muB": -0.0}, "top_over_its_two_ends_eV": {"r²SCAN": [1.38, 0.6]}, "top_over_the_lowest_form_eV": {"r²SCAN": 1.81}}, {"hop": 2, "between_forms": ["one that isn't listed", "one that isn't listed"], "atoms_that_move_A": [["C", 1.4], ["Co", 0.93]], "C_at_the_top": {"height_A": -1.36, "neighbours_A": {"Si": [1.9, 1.93, 2.02], "Co": [1.94]}, "next_atom_beyond_those_A": 2.32, "Voronoi_volume_A3": 9.7, "Bader_charge_e": -2.4}, "top_over_the_lowest_form_eV": {"r²SCAN": 1.81}}, {"hop": 3, "between_forms": ["E", "D"], "atoms_that_move_A": [["Si", 2.65]], "Si_at_the_top": {"height_A": -3.18, "neighbours_A": {"Co": [2.18, 2.23]}, "next_atom_beyond_those_A": 2.46, "Voronoi_volume_A3": 15.6, "Bader_charge_e": 0.56}, "top_over_its_two_ends_eV": {"r²SCAN": [0.73, 1.02]}, "top_over_the_lowest_form_eV": {"r²SCAN": 1.85}}], "lowest_route_along_[-101]": {"hops_in_a_repeat": 60, "repeat_A": {"[-101]": 7.52, "[1-21]": 0.01}, "highest_hop": 3, "migration_barrier_eV": {"r²SCAN": 1.85, "PBEsol": 1.65, "RPBE": 1.57}}, "lowest_route_along_[1-21]": {"hops_in_a_repeat": 60, "repeat_A": {"[-101]": 3.76, "[1-21]": 6.51}, "highest_hop": 3, "migration_barrier_eV": {"r²SCAN": 1.85, "PBEsol": 1.65, "RPBE": 1.57}}}], "result": {"in the perfect crystal": {"migration_barrier_eV": {"r²SCAN": 1.53, "PBEsol": 1.37, "RPBE": 1.31}}, "along [-101]": {"migration_barrier_eV": {"r²SCAN": 1.85, "PBEsol": 1.65, "RPBE": 1.57}}, "along [1-21]": {"migration_barrier_eV": {"r²SCAN": 1.85, "PBEsol": 1.65, "RPBE": 1.57}}, "segregation_energy_eV_negative_if_bound": {"r²SCAN": -1.19, "PBEsol": -1.08, "RPBE": -0.99}, "easiest_top_over_the_lowest_state_in_the_perfect_crystal_eV": {"r²SCAN": 0.67, "PBEsol": 0.57, "RPBE": 0.57}, "easiest_direction_less_the_perfect_crystal_eV": {"r²SCAN": 0.32, "PBEsol": 0.28, "RPBE": 0.26}, "agreement": "The methods agree on the sign. In r²SCAN, PBEsol and RPBE the migration barrier is higher along the interface. They span 0.06 eV, or 19% of the largest.", "with_the_segregation_energy_counted": {"about": "That difference plus the segregation energy is the change in the activation energy of the flux that this defect carries, while it's dilute and in equilibrium with the perfect crystal. A strongly bound one soon fills its sites, and then gains less. Another defect may carry more.", "easiest_direction_less_the_perfect_crystal_eV": {"r²SCAN": -0.86, "PBEsol": -0.8, "RPBE": -0.73}, "agreement": "The methods agree on the sign. In r²SCAN, PBEsol and RPBE that flux has a lower activation energy along the interface. They span 0.13 eV, or 15% of the largest."}, "log10_rates": {"about": "The common logarithm of (kT/h) exp(−E/kT), per second, with that migration barrier as E. The prefactor is assumed, and entropies and correlation are left out, so it may be off by a few powers of ten. It's for a defect that is already there.", "at_100_C": {"easiest direction": {"r²SCAN": -12.1, "PBEsol": -9.4, "RPBE": -8.3, "spread": 3.8}, "perfect crystal": {"r²SCAN": -7.8, "PBEsol": -5.6, "RPBE": -4.8, "spread": 3.0}}, "at_400_C": {"easiest direction": {"r²SCAN": -0.7, "PBEsol": 0.8, "RPBE": 1.4, "spread": 2.1}, "perfect crystal": {"r²SCAN": 1.7, "PBEsol": 2.9, "RPBE": 3.3, "spread": 1.6}}}}, "structures": {"of": "C in place of Si, with one Si vacancy, at the interface, relaxed in r²SCAN", "cell_A": [[7.5171, 0.0, 0.0], [-3.7586, 6.51, 0.0], [3.7586, -2.17, 27.2728]], "interface_at_z_A": 13.64, "symbols": "Co Co Co Co N N N N N N N N Si Si Si Si Si Si Si Si Si Si Si Si Si Si Co Co Co Co Co Co Co Co Co Co Co Co Co Co Co Co N N N N N N N N N N N N N N N N N N N N N N N N Si Si Si Si Si Si Si Si Si Si Si Si Si Si Si Si Si Si Si Si Si Si Si Si Si Si Si Si Si Si Si Si Si Si Si Si Si Si Si Si Si Si Si Si Si Si Si Si C", "lowest_form_A": [[-0.0, 4.34, 27.21], [9.51, 0.84, 27.04], [7.25, -2.15, 27.04], [5.78, 1.31, 27.04], [-0.0, 4.34, 23.22], [6.12, 1.93, 23.26], [2.78, 4.34, 23.26], [2.37, 0.25, 23.26], [3.76, 2.17, 24.77], [8.94, -1.88, 24.66], [8.43, 2.18, 24.66], [5.17, -0.29, 24.66], [5.54, -0.91, 26.28], [3.76, 2.17, 26.64], [9.3, -1.26, 26.28], [7.71, 2.17, 26.28], [0.17, 2.18, 0.62], [-1.96, 5.28, 0.62], [3.76, 2.17, 0.52], [1.78, 5.57, 0.62], [7.67, 2.65, 23.22], [5.14, -1.19, 23.22], [9.73, -1.46, 23.22], [3.59, 3.98, 24.78], [2.27, 1.12, 24.78], [5.4, 1.41, 24.78], [-1.94, 5.34, 2.9], [0.02, 2.15, 2.87], [1.81, 5.43, 2.89], [3.72, 2.15, 2.89], [-0.06, 4.28, 5.99], [1.81, 1.05, 5.97], [3.67, 4.29, 6.06], [5.57, 1.04, 5.94], [1.7, 3.14, 9.29], [3.64, -0.1, 8.97], [5.59, 3.1, 9.1], [7.42, 0.0, 9.12], [3.13, 2.27, 11.86], [5.48, -0.72, 12.11], [-0.34, 2.1, 11.17], [5.44, 5.2, 12.12], [0.04, 4.36, 14.43], [6.2, 1.92, 14.4], [2.85, 4.38, 14.5], [2.42, 0.23, 14.58], [3.82, 2.19, 15.88], [5.2, 4.57, 15.91], [1.03, 2.2, 15.9], [5.2, -0.21, 15.87], [0.04, 4.37, 17.38], [6.19, 1.95, 17.36], [2.81, 4.37, 17.38], [2.39, 0.24, 17.41], [3.79, 2.18, 18.85], [5.15, 4.59, 18.84], [1.02, 2.17, 18.84], [5.19, -0.2, 18.83], [0.02, 4.35, 20.3], [6.16, 1.95, 20.32], [2.78, 4.36, 20.31], [2.38, 0.23, 20.33], [3.76, 2.18, 21.8], [5.14, 4.59, 21.77], [0.98, 2.16, 21.78], [5.17, -0.22, 21.77], [3.67, -0.01, 2.12], [1.89, 3.27, 2.12], [7.48, -0.03, 2.21], [5.62, 3.18, 2.11], [1.85, 1.03, 3.68], [-0.04, 4.3, 3.68], [5.61, 1.08, 3.66], [3.68, 4.31, 3.72], [1.81, 5.38, 5.21], [3.69, 2.14, 5.2], [-1.96, 5.36, 5.22], [-0.06, 2.13, 5.19], [3.68, -0.05, 6.71], [1.79, 3.19, 6.84], [7.44, -0.04, 6.77], [5.57, 3.19, 6.77], [3.65, 4.28, 8.36], [5.54, 0.99, 8.24], [-0.1, 4.22, 8.29], [1.76, 1.02, 8.26], [1.76, 5.41, 9.79], [3.65, 2.04, 9.7], [-1.96, 5.32, 9.79], [-2.37, 3.14, 11.32], [7.48, -0.11, 11.38], [1.36, 3.64, 11.54], [3.53, -0.03, 11.27], [3.45, 4.36, 12.86], [5.61, 1.35, 12.84], [2.02, 0.66, 12.99], [0.26, 2.67, 14.4], [5.2, -1.12, 14.36], [5.97, 5.03, 14.41], [3.63, 3.88, 15.93], [2.43, 1.2, 15.97], [5.39, 1.49, 15.88], [0.24, 2.66, 17.37], [5.18, -1.12, 17.35], [5.98, 5.04, 17.37], [3.58, 3.89, 18.85], [2.41, 1.16, 18.87], [5.36, 1.51, 18.83], [7.73, 2.65, 20.3], [5.15, -1.13, 20.29], [9.72, -1.48, 20.3], [3.57, 3.88, 21.78], [2.38, 1.16, 21.79], [5.33, 1.49, 21.78], [1.05, 2.19, 12.76]], "top_of_the_easiest_route_A": [[-0.0, 4.34, 27.21], [9.51, 0.84, 27.04], [7.25, -2.15, 27.04], [5.78, 1.31, 27.04], [-0.0, 4.34, 23.22], [6.12, 1.93, 23.26], [2.78, 4.34, 23.26], [2.37, 0.25, 23.26], [3.76, 2.17, 24.77], [8.94, -1.88, 24.66], [8.43, 2.18, 24.66], [5.17, -0.29, 24.66], [5.54, -0.91, 26.28], [3.76, 2.17, 26.64], [9.3, -1.26, 26.28], [7.71, 2.17, 26.28], [0.17, 2.18, 0.62], [-1.96, 5.28, 0.62], [3.76, 2.17, 0.52], [1.78, 5.57, 0.62], [7.67, 2.65, 23.22], [5.14, -1.19, 23.22], [9.73, -1.46, 23.22], [3.59, 3.98, 24.78], [2.27, 1.12, 24.78], [5.4, 1.41, 24.78], [-1.92, 5.34, 2.93], [0.02, 2.19, 2.89], [1.82, 5.43, 2.92], [3.73, 2.19, 2.88], [-0.04, 4.31, 6.26], [1.84, 1.09, 5.9], [3.69, 4.3, 6.21], [5.58, 1.08, 5.87], [1.9, 2.81, 9.43], [3.67, -0.49, 8.82], [5.59, 2.77, 9.26], [7.44, -0.53, 8.61], [4.22, 2.94, 11.46], [5.66, -0.54, 12.06], [0.46, 1.81, 12.12], [5.38, 5.21, 12.0], [0.04, 4.33, 14.38], [6.05, 2.04, 14.48], [2.81, 4.35, 14.52], [2.52, 0.24, 14.51], [3.76, 2.2, 15.94], [5.17, 4.61, 15.87], [0.97, 2.13, 15.85], [5.19, -0.21, 15.87], [0.03, 4.35, 17.34], [6.15, 1.95, 17.38], [2.8, 4.38, 17.39], [2.38, 0.24, 17.38], [3.77, 2.18, 18.86], [5.15, 4.58, 18.82], [1.0, 2.16, 18.82], [5.17, -0.21, 18.82], [0.01, 4.35, 20.29], [6.15, 1.94, 20.32], [2.78, 4.36, 20.32], [2.37, 0.23, 20.32], [3.76, 2.17, 21.8], [5.14, 4.59, 21.77], [0.98, 2.16, 21.77], [5.17, -0.23, 21.77], [3.68, 0.0, 2.11], [1.9, 3.29, 2.1], [7.49, -0.02, 2.21], [5.63, 3.2, 2.1], [1.87, 1.05, 3.63], [-0.03, 4.33, 3.76], [5.62, 1.1, 3.62], [3.69, 4.33, 3.76], [1.82, 5.36, 5.24], [3.72, 2.2, 5.18], [-1.91, 5.35, 5.25], [-0.04, 2.21, 5.19], [3.7, 0.04, 6.6], [1.82, 3.1, 6.9], [7.47, 0.05, 6.5], [5.6, 3.11, 6.88], [3.7, 3.77, 8.46], [5.58, 0.78, 8.17], [-0.04, 3.76, 8.52], [1.79, 0.8, 8.23], [1.85, 5.14, 9.75], [3.74, 1.52, 9.83], [-2.07, 5.07, 9.7], [-1.09, 3.27, 11.34], [7.15, 0.58, 10.46], [1.85, 3.49, 11.62], [3.6, -0.66, 11.16], [3.5, 4.55, 12.95], [5.69, 1.54, 12.86], [2.31, 0.72, 12.86], [0.2, 2.6, 14.33], [5.18, -1.13, 14.35], [5.98, 5.06, 14.35], [3.62, 3.89, 15.94], [2.4, 1.18, 15.92], [5.32, 1.5, 15.92], [0.21, 2.64, 17.34], [5.16, -1.13, 17.34], [5.97, 5.03, 17.35], [3.57, 3.89, 18.85], [2.4, 1.15, 18.85], [5.34, 1.5, 18.84], [7.72, 2.64, 20.29], [5.14, -1.14, 20.29], [9.71, -1.48, 20.29], [3.57, 3.88, 21.78], [2.38, 1.16, 21.79], [5.33, 1.48, 21.78], [0.25, 7.55, 11.97]]}, "notes_on_the_results": {"doubts": ["For C in place of Si, with one Si vacancy, at the interface: in this narrow cell it can travel through its periodic image, by a closed row of displaced atoms or by leaving a part of itself behind, which is no lone defect's route. Such forms, and the hops whose proposed paths do so, were set aside. ", "For C in place of Si, with one Si vacancy, at the interface: its route along [-101] passes a form with an atom on another element's site, and such routes weren't sought systematically.", "For C in place of Si, with one Si vacancy, at the interface: its route along [1-21] passes a form with an atom on another element's site, and such routes weren't sought systematically.", "This cell is only 7.5 Å wide, so its energies depend on the coverage. "]}, "run_times": ["search for forms and paths on the learned potential PET-MAD, 2 runs (115 atoms): 2,311 to 7,408 s each on 16 vCPUs (AMD EPYC).", "r²SCAN relaxations of forms, paths and saddles in the DFT code, 27 runs (115 atoms): 12 to 244 s each on one H100.", "force constants on the learned potential PET-MAD, from which DFT's optimiser starts, 15 runs (115 atoms): 29 to 446 s each on 8 vCPUs (AMD EPYC, AMD EPYC 9755, Intel Xeon).", "search for forms and paths on the learned potential PET-MAD, 27 runs (95 to 115 atoms): 4 to 3,120 s each on 8 vCPUs (AMD EPYC, AMD EPYC 9755, Intel Xeon).", "r²SCAN single point, with a search for lower electronic states, in the DFT code, in which at least one calculation stopped for want of memory, 5 runs (115 atoms): 1,036 to 1,549 s each on 8 vCPUs (AMD EPYC 9755).", "r²SCAN single point, with a search for lower electronic states, in the DFT code, 5 runs (115 atoms): 38 to 56 s each on one H100.", "r²SCAN single point, with a search for lower electronic states, in the DFT code, 12 runs (95 to 116 atoms): 340 to 1,352 s each on 8 vCPUs (AMD EPYC, AMD EPYC 9755, Intel Xeon).", "PBEsol stresses of the perfect crystal, for its lattice, in the DFT code (3 atoms): 6 s on 16 vCPUs (AMD EPYC).", "PBEsol single point, with a search for lower electronic states, in the DFT code, 9 runs (95 to 116 atoms): 219 to 609 s each on 8 vCPUs (AMD EPYC, AMD EPYC 9755).", "RPBE stresses of the perfect crystal, for its lattice, in the DFT code (3 atoms): 6 s on 16 vCPUs (AMD EPYC).", "RPBE single point, with a search for lower electronic states, in the DFT code, 9 runs (95 to 116 atoms): 174 to 685 s each on 8 vCPUs (AMD EPYC, AMD EPYC 9755).", "r²SCAN relaxations of forms, paths and saddles in the DFT code, 9 runs (95 atoms): 313 to 1,087 s each on 8 vCPUs (AMD EPYC, AMD EPYC 9755, Intel Xeon, Intel Xeon Platinum 8259CL)."]}